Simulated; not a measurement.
{"formula": "SrPd2Zn3", "space_group": "Cmcm", "property": "relaxed structure and formation energy", "method": {"name": "r²SCAN", "program": "dft", "known_error": "On alloys and other crystals with few anions or none in our tests, it missed measured formation enthalpies by 0.05 eV per atom and volumes by 1.5% on average. Its competing phases and elements may have used any of our builds. Put on one zero, their energies agreed within 0.13 meV per atom in nine of ten, but about one magnetic run in fifty ended in another state."}, "notes": ["A learned potential took the relaxation's first steps, and DFT finished it. No distortion of lower symmetry was looked for, except any that an order of spins or orbitals brings, so the crystal may be unstable against one.", "The hull is built from a list of measured and predicted phases of these elements, in the same method. Most of those were relaxed by a learned potential and then loosely by DFT, which in a few left the potential's cell as it was.", "In our tests the cohesive energies of 22 transition metals missed by 0.4 eV per atom on average, and a compound carries its elements' errors in proportion.", "The states at the Fermi level are averaged over about 0.1 eV.", "A label such as Zn1 counts that element's sites, in the structure's order.", "The formation energy is relative to fcc Sr (ferromagnetic in r²SCAN, unlike the real metal; the moments lower that metal by about 8 meV per Sr atom), fcc Pd (ferromagnetic in r²SCAN, unlike the real metal; the moments lower that metal by about 10 meV per Pd atom) and hcp Zn."], "values": {"formation_energy_eV_per_atom": -0.538, "energy_above_hull_meV_per_atom": 23, "cohesive_energy_eV_per_atom": 2.94, "band_gap_eV": 0.0, "states_at_fermi_level_per_eV_per_atom": 0.37, "unenhanced_sommerfeld_coefficient_mJ_per_K2_per_mol_of_atoms": 0.88, "density_g_per_cm3": 7.23, "volume_Å3_per_atom": 19.02, "magnetic_order": "none", "dimensions_of_bonding": 3, "is_polar": false, "nearest_neighbours_Å": {"Pd–Zn": 2.53, "Zn–Zn": 2.53, "Sr–Zn": 3.24}, "neighbours": {"Sr": "11 Zn at 3.24 to 3.72 Å, 8 Pd (4 at 3.51 and 4 at 3.70 Å) and 2 Sr at 3.91 Å", "Pd": "6 Zn (2 at 2.53, 2 at 2.58 and 2 at 2.63 Å), 2 Pd at 2.80 Å and 2 Sr at 3.51 Å", "Zn1": "4 Zn (2 at 2.53 and 2 at 3.00 Å), 4 Pd at 2.58 Å and 3 Sr (1 at 3.24 and 2 at 3.54 Å)", "Zn2": "3 Zn (1 at 2.53 and 2 at 3.09 Å), 4 Pd (2 at 2.53 and 2 at 2.63 Å) and 4 Sr (1 at 3.24, 2 at 3.41 and 1 at 3.72 Å)"}, "lowest_mixture_of_other_formulas": [{"formula": "SrPd2Zn4", "space_group": "P4_2/mnm", "share_of_atoms": 0.7, "formation_energy_eV_per_atom": -0.499, "structure_is_from": "Alexandria"}, {"formula": "SrPd3Zn2", "space_group": "P6/mmm", "share_of_atoms": 0.2, "formation_energy_eV_per_atom": -0.676, "structure_is_from": "Alexandria"}, {"formula": "SrPdZn", "space_group": "P6_3/mmc", "share_of_atoms": 0.1, "formation_energy_eV_per_atom": -0.573, "structure_is_from": "Alexandria"}], "energy_above_that_mixture_meV_per_atom": 4}, "structure": {"cell": {"a": 10.019, "b": 8.131, "c": 5.602}, "sites": [["Sr", "4c", 0, 0.1681, 0.25], ["Pd", "8e", 0.2903, 0, 0], ["Zn", "4c", 0, 0.566, 0.25], ["Zn", "8g", 0.1878, 0.7731, 0.25]], "relaxed_in": "r²SCAN", "before_relaxation": {"source": "a calculated one from the Alexandria database", "space_group": "Cmcm", "cell": {"a": 10.013, "b": 8.314, "c": 5.645}, "sites": [["Sr", "4c", 0, 0.1668, 0.25], ["Pd", "8e", 0.2859, 0, 0], ["Zn", "4c", 0, 0.5583, 0.25], ["Zn", "8g", 0.1847, 0.7724, 0.25]]}}, "notes_on_the_results": {"notes": ["The crystal lies 23 meV per atom above another structure of this formula, one built by analogy with a form of CaNi₂Zn₃, in space group P6/mmm. That structure has a formation energy of −0.561 eV per atom and 18.4 Å³ per atom, and is listed with 18 atoms in its primitive cell. On its own mesh of k-points, that structure's gap is zero in r²SCAN.", "No lower state came from starting with parallel spins."]}, "run_times": {"relaxation_and_ground_state": ["The learned potential PET-MAD, first guess at the structure, which DFT may not use (12 atoms): 10 s on 4 vCPUs (AMD EPYC).", "r²SCAN single point, 4 runs (12 atoms): from 12 s (160 k-points, light settings) to 25 s (160 k-points, spin-polarised, light settings) on 4 vCPUs (Intel Xeon), summing to 74 s.", "r²SCAN single point (12 atoms, 420 k-points): 6 s on 16 vCPUs (AMD EPYC).", "r²SCAN relaxation (12 atoms, 180 k-points, 6 steps): 28 s on 16 vCPUs (Intel Xeon).", "r²SCAN single point with band energies (12 atoms, 192 k-points, bands at 171 k-points): 13 s on 16 vCPUs (AMD EPYC).", "Together these used 18 vCPU-minutes."]}}